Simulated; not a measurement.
{"film": "Ni", "face": "Ni(111)", "precursor": "Ni(iPr-dad)2", "co_reactants": ["HI", "H2"], "abbreviations": {"iPr-dad": "1,4-diisopropyl-1,4-diazabutadiene, C8H16N2"}, "about": "A calculated cycle of thermal atomic layer deposition (ALD), in growth on one face of the film itself, so it says nothing of nucleation on another material. Its values are calculated, and use a measurement only where they say so. The precursor and the process may never have been tried, and volatility wasn't calculated. * marks an adsorbed species, (g) a gas and (s) a solid. Formulas show which atoms are joined, and no multiple bonds.", "caveat": "In rev-vdW-DF2's tests of this slab with Cl, CO and an adatom, a finer k-mesh than the energies' moved an energy of adsorption by up to 0.01 eV (0.8%), a wider cell (where the site was the same) by 0.007 eV (0.4%), and more held layers by 0.01 eV (0.6%), where the percentages are of those energies' mean size. r²SCAN+rVV10 makes the clean slab a stronger magnet than rev-vdW-DF2 does (0.81 μB an atom against 0.65), and can stand apart on it: counted from CH₄ and H₂, it puts a C atom 0.48 eV higher, against at most 0.13 on the pure metals without spin.", "series": ["Thermal ALD on Ni(111) with HI and then H2, in which the metal's precursor changes", "Thermal ALD on Ni(111) from Ni(iPr-dad)2, in which the co-reactant changes", "Thermal ALD from Ni(iPr-dad)2 and HI and then H2, in which the film or its face changes"], "conditions": "Ni(iPr-dad)2 at 10 Pa for 2 s, then HI at 100 Pa for 10 s, then H2 at 100 Pa for 10 s, each followed by 5 s in vacuum.", "method": {"slab": "The slab was cut from the crystal at rev-vdW-DF2's lattice (a = 3.497 Å), and is 6.1 Å thick, with its lowest 50% of atoms held. It's a magnet in rev-vdW-DF2, with up to 0.7 μB on an atom, and the learned potentials that proposed its structures take no spin.", "dft": "Plane-wave PAW DFT in our DFT code. Each adsorbed fragment and each step was calculated alone on a slab about 11 to 14 Å wide. Learned potentials proposed poses and paths, and rev-vdW-DF2 gave the structures and the adsorbates' harmonic vibrations. r²SCAN+rVV10, optB88-vdW and RPBE are single points on those. optB88-vdW is close kin to rev-vdW-DF2, so their agreement shows little. RPBE has no dispersion, and can leave a molecule unbound on those structures, which acts as a false barrier to its landing, so its kinetics means little for bulky precursors.", "network": "The steps were listed by rule: the loss of each ligand, the scissions of small fragments, chosen transfers of H and of ligands, and the ways to volatile products. A step outside that list may be faster. A metal complex or silane that any of our cycles doses is taken only in the pose in which it lands, even where a step makes it on the face. Some have a form that is lower by 0.2 to about 2 eV, so such a step can be far too slow. A larger ligand breaks down only by the one or two routes that a rough search with the learned potential PET-MAD found easiest, and takes H in one order. That choice matters: for one Ru precursor, adding other cycles' carbon fragments cut the growth 7 to 600 times, and the precursor's own deposition thousands of times.", "rates": "Harmonic transition-state theory, on the adsorbates' own modes less a saddle's lowest, with those under 50 cm⁻¹ raised to that, and ideal gases with their full entropy. There's no tunnelling, and equivalent paths count once. Diffusion and a molecule's landing in its adsorbed state are assumed to have no barrier. An atom joins or leaves a solid, with no barrier, as a bare adatom. On a flat face a lone one usually lies well above the solid, so the last ligand may leave more easily at a real step or island. A metal atom can also do so with one of the face's O, as at a kink, and in a further run with one halogen. Either can give etching, which may or may not be real. Where DFT's layers of a compound film's own elements, or of Al or Zn, gather into islands, atoms also pass straight between those and the solids, which can speed etching as well as growth, though a step's values are a lone adatom's. Other atoms first have to leave theirs.", "simulation": "Our own mean-field rate equations, with 15 sites a nm² and nothing fitted to measurements, ran from the clean face for up to 100 cycles. Residues can go on building up for thousands, so even a growth that isn't marked as still changing may later fall, or stop. By-products never return, one with a metal, Si or B but no C or H leaves no faster than its vapour pressure in that functional allows (where it isn't also a reactant, and the calculated solids and 100 Pa of O2 can make it up; RPBE's is often many powers of ten above the others', and can give false etching), and the face keeps its structure. In a cycle, residues stay on top and block the face, and a solid that their chemical potentials favour is only noted. The precursor was also run by itself, on the steps that all its cycles on this face share, and once more with its metal's carbides, nitrides, oxides and phosphides free to grow and one atomic layer of the film within reach. Any carbon of its own can also become graphite, with no barrier, in a third such run, and in no other. In those three its own O, and its N except on a nitride, are crowded as its other fragments are. No other solid has a surface of its own, so the model can miss the growth of an oxide that ends a real window. The cycles ended sooner only where they repeated exactly, or were very slow to integrate. Any others are marked as still changing if their deposit varied by over 5% plus 0.005 atoms a nm² in the last 30, unless they swing. A swing's mean can depend on the time steps. Bare foreign adatoms that are under 1e-20 a site name no solid, unless the face also holds islands of them, or bare carbon chains.", "crowding": "A fragment's binding weakens as in DFT's layers of it, or of one with the same two or more atoms other than H, and steeply beyond the densest, which a small cell can make too sharp for a large ligand. Any other, and NH3, is raised by the layer's spreading pressure times its van der Waals footprint, and if it's volatile by at most its binding. Any attraction in DFT's layers is left out, unless single atoms gather into islands. A gas with a calculated vapour pressure counts as volatile above 1e-4 Pa, a sharp switch that can itself start or stop the growth. Only this cycle's own layers lend their curves, so another cycle on this face may crowd the same fragment differently. A molecule that may lie on top of the layer takes almost no room, so one that evaporates slowly can pile up past a layer. A metal complex's saddle is raised as its reactants are, and any other by the mean of its two sides. There are no hydrogen bonds between unlike species, so NH3 and H2O are hindered too much. In 5678 of our rev-vdW-DF2 calculations of a fragment or a saddle in a layer of another, made after this rule was chosen, the mean rise was 0.52 eV, and 0.80 eV by this rule, whose mean error was 0.50 eV (77% of the rises' mean size). 40% of those layers were of O, CO, Cl or F, and 75% on pure metals. A full layer can jam, since a step's products need their whole size in it, which can give a false lack of growth. Growth can be very sensitive to those sizes: making one residue 7% smaller cut one cycle's a hundredfold, and giving fragments that differ only in H their own sizes, in place of one, moved some onsets by over 200 K, in several functionals alike. The model also assumes that H crowds only H, that bare metal atoms crowd only each other, that a co-reactant's own O, N, halogen, Si, B, Al or Zn species crowd only each other (but for O beside a halide or oxide precursor), and that all the rest crowd each other. In DFT's layers those groups do crowd each other. The assumption stands in for a real layer's defects and for reactions on top of it, so the groups' amounts can add up to more than a real face holds. One further run has a single group. Where a layer was calculated in two cells, and its lone fragment binds more strongly in the wider one than in the narrower, that gain is left out, as is any smaller repulsion."}, "checks_against_measurements": ["This model missed our pass mark against published processes (70% of each outcome right, and temperatures within 50 K, better than guessing their median and 75% in order). So did an earlier version, whose cases guided its changes. It ran at its own doses, on flat faces, and is fitted to no case, but wasn't built blind to any. Growth counted, self-limited or not, at any temperature that the paper tried, unless one foreign solid stayed favoured. The figures are rev-vdW-DF2's. Its new cases are too few for a pass. Of 6 processes that grew the metal, it grew it in 3, but all of those are just old cases with one more dose. In 6 that grew an oxide or a nitride, it grew no metal, but nothing else either. For 7 precursors, its temperatures of decomposition were a mean 219 K from the published ones (42% of the absolute temperature; +162 K with its sign), or 120 K (23%; +40 K) if their carbon can become graphite, against 85 K for guessing their median. Many of the published ones are only upper bounds, and one is disputed. On the old cases, which are no test of the changes, it grew the metal in 19 of the 24 that did (RPBE in 4, and rev-vdW-DF2 in 2 if every adsorbate crowds every other), and wrongly in 3 of the 11 that didn't. It was off by 78 K (16%; +58 K) in 18 lowest reported temperatures of growth, against 47 K for guessing, and by 267 K (50%; +255 K) in 8 of decomposition, or 126 K (24%; +37 K) with graphite, against 86 K. Temperatures outside 50 to 650 °C count as those ends, and without graphite 9 of the 15 precursors didn't decompose below 650 °C. Most of the processes that grew the metal burn the ligands of Ru, Rh or Ir, and none confirms the model's growth from a chloride, or of a silicide or an aluminide.", "The model also missed our pass mark on published processes for Co, Cu, Ni, Pt, W and four nitrides, with no silicide or aluminide among them. They were listed beforehand, but the model was then changed after runs on closely related cycles, and a few weren't calculated. In rev-vdW-DF2 it grew the metal in 13 of 15 that did (7 if every adsorbate crowds every other, and 4 in RPBE), though two of those were only a Cu precursor's own decomposition. The count stayed at 13 until more of nitrogen's steps were added, which made it 14, but that came after these results had been seen, so the gain is no test. It grew the metal in just 2 of 12 more that had been set aside as poorer tests. It grew a conducting nitride in 2 of 10 that did, and only from 450 °C. Of 28 that gave an oxide, another nitride or nothing, it wrongly grew the conductor in 11 (4 with that crowding), and nothing in 14. With O₂ or O₃ as the only co-reactant, all 12 processes of Co, Cu, Ni and W really gave oxides, but it gave the metal in 7. It was off by a mean 122 K (23% of the absolute temperature; +89 K with its sign) in 11 lowest reported temperatures of growth, most of all on the nitrides, against 79 K for guessing their median. In 11 temperatures of decomposition, many only bounds and none on Cu or Ni, it was off by 264 K (51%; +264 K), or 135 K (26%; +84 K) with graphite, against 66 K. Those figures count as 650 °C the 2 that didn't grow below that, and the 7 that didn't decompose (1 with graphite).", "Against the tabulated enthalpies of 26 whole reactions of 12 precursors (halides, carbonyls and RuO₄), for each molecule of precursor, the mean absolute error was 1.57 eV (47% of the mean size) in rev-vdW-DF2, 1.59 (47%) in r²SCAN+rVV10, 1.94 (57%) in optB88-vdW and 1.76 (52%) in RPBE. Every one was too far uphill in every method, so the methods' spread doesn't show this error. VASP repeated three of them in all but RPBE, and was a further 0.05 to 0.36 eV uphill (2% to 13% of the error). In rev-vdW-DF2, 93 differences between them of over 0.3 eV (5.1 on average) were 15% off, and 95% had the right sign. So rev-vdW-DF2 missed our pass mark (0.5 eV and 15%). For 3 that burn two precursors' ligands, the mean absolute error was 5.53 eV (8.9% of the mean size) in rev-vdW-DF2, 4.46 (7.1%) in r²SCAN+rVV10, 5.67 (9.1%) in optB88-vdW and 4.88 (7.8%) in RPBE. So rev-vdW-DF2 missed our pass mark (the same).", "Against 15 barriers of small molecules on Ru, Rh, Ir and NiAl, derived from measurements (three are those of functionals that match molecular beams, one of them RPBE), the mean absolute error was 0.41 eV (46% of the mean size) in rev-vdW-DF2, 0.50 (55%) in r²SCAN+rVV10, 0.35 (39%) in optB88-vdW and 0.16 (18%) in RPBE. On average rev-vdW-DF2 put the 7 from the gas 0.56 eV (77%) too low, the 5 splittings on the surface 0.29 eV (31%) too low and the 3 recombinations 0.28 eV (22%) too high. In rev-vdW-DF2, 29 differences between them of over 0.2 eV (0.87 on average) were 58% off, and 86% had the right sign. So rev-vdW-DF2 missed our pass mark (0.2 eV and 25%, with differences under 50% off and 85% right in sign). RPBE met it. Trends between faces are barely tested. No measured case had a halogen, a precursor or a large ligand, or was on Mo or a silicide.", "Against 9 binding energies of H, O and small molecules on Ru, Rh and Ir, derived from measurements, the mean absolute error was 0.33 eV (29% of the mean size) in rev-vdW-DF2, 0.49 (43%) in r²SCAN+rVV10, 0.33 (29%) in optB88-vdW and 0.29 (25%) in RPBE. In rev-vdW-DF2, all of them were too strong. RPBE's error is mostly that of NH₃ and two alkanes, which it binds too weakly or not at all. In rev-vdW-DF2, 7 differences between them of over 0.2 eV (0.61 on average) were 25% off, and 100% had the right sign. So rev-vdW-DF2 missed our pass mark (0.2 eV and 25%, with differences under 50% off and 85% right in sign). Trends between faces are barely tested. No measured case had a halogen, a precursor or a large ligand, or was on Mo or a compound."], "this_network": {"fragments": 86, "steps": {"with a saddle": 111, "dropped, since a fragment of theirs falls apart by itself": 2, "left out for want of a value": 1}, "layers": 13, "left_out": ["NH3* + I* → NH2* + HI*"]}, "how_steps_are_given": "Each functional's list is the reaction energy and the barrier (electronic, in eV), and log10 of the rate constant per second at 200, 300 and 400 °C. All are for the bare face, and count from reactants that lie apart, so crowding changes them. A rate is the constant times each reactant's coverage, and a landing's is for one site at its dose's pressure. The bonds and the prefactor are rev-vdW-DF2's, and the prefactor goes with the electronic barrier at 300 °C. The lists of fastest steps rank only scissions, chosen transfers and desorption, and not additions or most other reverse steps, which may be faster.", "cycle": {"simulation": "rev-vdW-DF2's at 300 °C", "outcome": "self-limited growth", "its last cycle's balance for each Ni atom, to two figures, without traces but with side reactions, which an endless supply of gas can make huge": "1.1 Ni(iPr-dad)2(g) + 80000 HI(g) → Ni(s) + 0.11 NiI2(g) + 1.6 CH3CHCH2(g) + 1.4 C2H4(g) + 0.22 C2H2(g) + 4.4 HCN(g) + 40000 H2(g) + 40000 I2(g) + 5.3 CH4(g) + 0.69 I(g)", "doubt": "For its gases to leave at 300 °C, the model's crowding has to weaken their binding: I2's by at least 2.2 eV and I's by at least 1.4 eV. On a real face they may stay, or react in another way.", "route": "One closed route along that cycle's net flows, for one unit of Ni. Others run beside it, so its net reaction needn't be the balance. On balance this route takes up no HI.", "net": {"reaction": "Ni(iPr-dad)2(g) + 4 H2(g) → Ni(s) + 2 CH3CHCH2(g) + 4 HCN(g) + 6 CH4(g)", "electronic energy, and free energy at 200, 300 and 400 °C with each gas at 1 bar, in eV": {"rev-vdW-DF2": [2.76, -3.42, -4.66, -5.88], "r²SCAN+rVV10": [2.8, -3.37, -4.62, -5.83], "optB88-vdW": [2.58, -3.59, -4.83, -6.05], "RPBE": [-0.62, -6.79, -8.04, -9.25]}, "agreement": "The functionals agree on the sign at 300 °C, where they differ by up to 3.42 eV, or 62% of its mean size.", "by_other_methods": {"about": "Enthalpy at 298 K, partly from measurement. The gases and the solid's free atoms are in each method, in Gaussians, with rev-vdW-DF2's vibrations. The atoms condense by their elements' measured enthalpies of sublimation (CRC Handbook, 2000), and a compound forms from its elements in rev-vdW-DF2. It has no spin–orbit coupling, whose lowering of a heavy atom would put deposition further downhill. No rate or simulation uses it. Against the tabulated enthalpies of 12 reductions of gaseous halides and oxides by H₂, the mean absolute error was 0.46 eV (20% of the mean size) in ωB97M-V, 0.55 (23%) in ωB97M(2) and 0.35 (15%) in CCSD(T). So ωB97M-V missed our pass mark (0.5 eV and 15%). On the 26 reactions by which the slabs' methods were checked, the mean absolute error was 0.72 eV (21% of the mean size) in ωB97M-V, 0.85 (25%) in ωB97M(2) and 0.32 (9.4%) in CCSD(T). On the 3 that burn ligands, the mean absolute error was 1.68 eV (2.7% of the mean size) in ωB97M-V, 1.68 (2.7%) in ωB97M(2) and 0.32 (2.1%) in CCSD(T) (on the 1 that gave a value). No scored case had Rh or Ir. The double hybrid ωB97M(2) can break down on Ni and Co complexes: it gives 4.0 eV for Ni(CO)4 → Ni + 4 CO, over twice CCSD(T)'s 1.9. No scored case had Co.", "enthalpy_at_25_°C_eV": {"ωB97M-V": 1.01, "ωB97M(2)": 1.24}}}, "doses": [{"dose": "Ni(iPr-dad)2", "sum": "Ni(iPr-dad)2(g) → Ni(s) + 2 CCHNCC* + 2 HCN(g) + 2 CHCC* + 13 H2(g)", "steps": [{"step": "Ni(iPr-dad)2(g) → Ni(iPr-dad)2*", "rev-vdW-DF2": [-2.99, 0.0, 3.6, 3.6, 3.6], "r²SCAN+rVV10": [-3.67, 0.0, 3.6, 3.6, 3.6], "optB88-vdW": [-3.04, 0.0, 3.6, 3.6, 3.6], "RPBE": [1.14, 1.14, -17.4, -15.3, -13.7]}, {"step": "Ni(iPr-dad)2* → Ni(CH3CH(CH3)NCHCHNC(CH3)CH3)(iPr-dad)* + H*", "rev-vdW-DF2": [-0.85, 0.75, 7.4, 8.5, 9.3], "r²SCAN+rVV10": [-0.99, 0.53, 9.7, 10.5, 11.0], "optB88-vdW": [-0.72, 0.81, 6.8, 8.0, 8.9], "RPBE": [-0.58, 0.92, 5.6, 7.1, 8.1], "bonds_at_the_saddle": "C–H 1.44 Å", "log10_prefactor": 15.1}, {"step": "Ni(CH3CH(CH3)NCHCHNC(CH3)CH3)(iPr-dad)* → Ni(iPr-dad)* + CH3CH(CH3)NCHCHNC(CH3)CH3*", "rev-vdW-DF2": [-0.05, 1.17, 0.6, 2.8, 4.3], "r²SCAN+rVV10": [0.11, 1.28, -0.6, 1.8, 3.5], "optB88-vdW": [-0.07, 1.09, 1.4, 3.4, 4.9], "RPBE": [-0.7, 1.0, 2.4, 4.3, 5.6], "bonds_at_the_saddle": "Ni–N 2.72 Å", "log10_prefactor": 13.0}, {"step": "Ni(iPr-dad)* → Ni(CH3CH(CH3)NCHCHNC(CH3)CH3)* + H*", "rev-vdW-DF2": [-0.03, 0.56, 8.7, 9.5, 10.0], "r²SCAN+rVV10": [-0.18, 0.53, 9.0, 9.7, 10.3], "optB88-vdW": [0.06, 0.64, 7.8, 8.8, 9.4], "RPBE": [0.08, 0.83, 5.9, 7.1, 8.0], "bonds_at_the_saddle": "C–H 1.60 Å", "log10_prefactor": 14.4}, {"step": "Ni(CH3CH(CH3)NCHCHNC(CH3)CH3)* → Ni* + CH3CH(CH3)NCHCHNC(CH3)CH3*", "note": "Its top is the highest of several saddles.", "rev-vdW-DF2": [0.25, 0.75, 3.7, 5.1, 6.0], "r²SCAN+rVV10": [0.34, 0.92, 1.9, 3.6, 4.7], "optB88-vdW": [0.26, 0.77, 3.5, 4.9, 5.8], "RPBE": [0.25, 1.11, -0.1, 1.9, 3.3], "bonds_at_the_saddle": "Ni–N 2.78 Å", "log10_prefactor": 11.6}, {"step": "CH3CH(CH3)NCHCHNC(CH3)CH3* → CH3CH(CH3)NCHCNC(CH3)CH3* + H*", "times": "2", "rev-vdW-DF2": [-0.22, 0.41, 10.3, 10.8, 11.2], "r²SCAN+rVV10": [-0.22, 0.44, 9.9, 10.6, 11.0], "optB88-vdW": [-0.17, 0.49, 9.4, 10.1, 10.6], "RPBE": [-0.21, 0.43, 10.0, 10.6, 11.0], "bonds_at_the_saddle": "C–H 1.64 Å", "log10_prefactor": 14.4}, {"step": "CH3CH(CH3)NCHCNC(CH3)CH3* → CH3CH(CH3)NCHCNC(CH2)CH3* + H*", "times": "2", "rev-vdW-DF2": [0.05, 0.81, 5.0, 6.2, 7.1], "r²SCAN+rVV10": [0.0, 0.81, 5.0, 6.2, 7.0], "optB88-vdW": [0.2, 0.92, 3.8, 5.2, 6.2], "RPBE": [0.59, 1.24, 0.4, 2.4, 3.9], "bonds_at_the_saddle": "C–H 1.42 Å", "log10_prefactor": 13.3}, {"step": "CH3CH(CH3)NCHCNC(CH2)CH3* → CH3CH(CH3)NCHCNC(CH2)CH2* + H*", "times": "2", "rev-vdW-DF2": [-0.13, 0.54, 8.2, 9.0, 9.5], "r²SCAN+rVV10": [-0.1, 0.6, 7.6, 8.5, 9.1], "optB88-vdW": [-0.12, 0.58, 7.8, 8.6, 9.3], "RPBE": [0.02, 0.66, 6.9, 7.9, 8.7], "bonds_at_the_saddle": "C–H 1.44 Å", "log10_prefactor": 13.7}, {"step": "CH3CH(CH3)NCHCNC(CH2)CH2* → CH3CH(CH2)NCHCNC(CH2)CH2* + H*", "times": "2", "rev-vdW-DF2": [0.15, 0.79, 5.8, 6.9, 7.8], "r²SCAN+rVV10": [0.02, 0.78, 5.9, 7.1, 7.9], "optB88-vdW": [0.26, 0.89, 4.7, 6.1, 7.1], "RPBE": [0.53, 1.08, 2.7, 4.4, 5.6], "bonds_at_the_saddle": "C–H 1.59 Å", "log10_prefactor": 13.9}, {"step": "CH3CH(CH2)NCHCNC(CH2)CH2* → CH3CH(CH)NCHCNC(CH2)CH2* + H*", "times": "2", "rev-vdW-DF2": [-0.18, 0.42, 9.9, 10.5, 11.0], "r²SCAN+rVV10": [-0.12, 0.44, 9.8, 10.4, 10.9], "optB88-vdW": [-0.11, 0.5, 9.1, 9.8, 10.4], "RPBE": [-0.08, 0.5, 9.1, 9.8, 10.4], "bonds_at_the_saddle": "C–H 1.68 Å", "log10_prefactor": 14.3}, {"step": "CH3CH(CH)NCHCNC(CH2)CH2* → CH3CH(C)NCHCNC(CH2)CH2* + H*", "times": "2", "rev-vdW-DF2": [-0.14, 0.58, 8.1, 9.0, 9.6], "r²SCAN+rVV10": [0.04, 0.78, 6.0, 7.2, 8.1], "optB88-vdW": [-0.13, 0.63, 7.6, 8.6, 9.2], "RPBE": [-0.16, 0.59, 8.1, 9.0, 9.6], "bonds_at_the_saddle": "C–H 1.49 Å", "log10_prefactor": 14.1}, {"step": "CH3CH(C)NCHCNC(CH2)CH2* → CH3CH(C)NCHCNC(CH)CH2* + H*", "times": "2", "rev-vdW-DF2": [0.43, 1.08, 3.6, 5.4, 6.6], "r²SCAN+rVV10": [0.51, 1.2, 2.4, 4.3, 5.7], "optB88-vdW": [0.57, 1.23, 2.0, 4.0, 5.5], "RPBE": [0.61, 1.3, 1.3, 3.5, 5.0], "bonds_at_the_saddle": "C–H 1.83 Å", "log10_prefactor": 14.9}, {"step": "CH3CH(C)NCHCNC(CH)CH2* → CH3CH(C)NCHCNCCH2* + CH*", "times": "2", "rev-vdW-DF2": [0.21, 0.43, 8.5, 9.3, 9.8], "r²SCAN+rVV10": [0.34, 0.48, 8.0, 8.9, 9.5], "optB88-vdW": [0.14, 0.44, 8.4, 9.2, 9.8], "RPBE": [0.12, 0.43, 8.5, 9.3, 9.8], "bonds_at_the_saddle": "C–C 1.93 Å", "log10_prefactor": 13.1}, {"step": "CH3CH(C)NCHCNCCH2* → CH3CH(C)NCHCNCCH* + H*", "times": "2", "rev-vdW-DF2": [-0.12, 0.64, 7.6, 8.6, 9.3], "r²SCAN+rVV10": [-0.1, 0.65, 7.5, 8.6, 9.3], "optB88-vdW": [-0.12, 0.66, 7.3, 8.4, 9.2], "RPBE": [-0.18, 0.57, 8.3, 9.2, 9.9], "bonds_at_the_saddle": "C–H 1.65 Å", "log10_prefactor": 14.3}, {"step": "CH3CH(C)NCHCNCCH* → CH3CH(C)NCHCNC* + CH*", "times": "2", "rev-vdW-DF2": [-0.23, 0.86, 3.8, 5.3, 6.4], "r²SCAN+rVV10": [-0.18, 0.9, 3.4, 5.0, 6.1], "optB88-vdW": [-0.17, 0.87, 3.7, 5.2, 6.3], "RPBE": [-0.11, 0.86, 3.8, 5.3, 6.4], "bonds_at_the_saddle": "C–C 2.08 Å", "log10_prefactor": 12.9}, {"step": "CH3CH(C)NCHCNC* → CH3CH(C)NCHC* + CN*", "times": "2", "rev-vdW-DF2": [-0.28, 0.64, 6.8, 8.0, 8.8], "r²SCAN+rVV10": [-0.4, 0.6, 7.3, 8.4, 9.1], "optB88-vdW": [-0.3, 0.61, 7.1, 8.2, 9.0], "RPBE": [-0.54, 0.57, 7.6, 8.6, 9.3], "bonds_at_the_saddle": "N–C 1.89 Å", "log10_prefactor": 13.6}, {"step": "CH3CH(C)NCHC* → CH3C(C)NCHC* + H*", "times": "2", "rev-vdW-DF2": [-0.48, 0.55, 8.9, 9.7, 10.3], "r²SCAN+rVV10": [-0.54, 0.48, 9.6, 10.2, 10.7], "optB88-vdW": [-0.44, 0.62, 8.2, 9.1, 9.7], "RPBE": [-0.44, 0.72, 7.1, 8.2, 8.9], "bonds_at_the_saddle": "C–H 1.52 Å", "log10_prefactor": 14.5}, {"step": "CH3C(C)NCHC* → CH2C(C)NCHC* + H*", "times": "2", "rev-vdW-DF2": [0.56, 1.25, 0.3, 2.3, 3.8], "r²SCAN+rVV10": [0.56, 1.39, -1.2, 1.1, 2.7], "optB88-vdW": [0.71, 1.37, -1.0, 1.3, 2.9], "RPBE": [1.1, 1.68, -4.4, -1.5, 0.5], "bonds_at_the_saddle": "C–H 1.56 Å", "log10_prefactor": 13.3}, {"step": "CH2C(C)NCHC* → CHC(C)NCHC* + H*", "times": "2", "rev-vdW-DF2": [0.08, 0.65, 7.5, 8.5, 9.3], "r²SCAN+rVV10": [0.18, 0.73, 6.7, 7.9, 8.7], "optB88-vdW": [0.12, 0.7, 7.0, 8.1, 8.9], "RPBE": [0.17, 0.75, 6.5, 7.7, 8.6], "bonds_at_the_saddle": "C–H 1.78 Å", "log10_prefactor": 14.3}, {"step": "CHC(C)NCHC* → CCHNCC* + CH*", "times": "2", "rev-vdW-DF2": [-0.17, 0.68, 6.4, 7.6, 8.5], "r²SCAN+rVV10": [-0.18, 0.71, 6.0, 7.3, 8.2], "optB88-vdW": [-0.21, 0.69, 6.3, 7.5, 8.4], "RPBE": [-0.27, 0.69, 6.3, 7.5, 8.4], "bonds_at_the_saddle": "C–C 1.94 Å", "log10_prefactor": 13.6}, {"step": "2 CH* → C2H2*", "times": "2", "rev-vdW-DF2": [-0.32, 0.75, 5.0, 6.5, 7.4], "r²SCAN+rVV10": [-0.52, 0.66, 6.0, 7.3, 8.1], "optB88-vdW": [-0.28, 0.78, 4.6, 6.1, 7.2], "RPBE": [-0.31, 0.78, 4.7, 6.2, 7.2], "bonds_at_the_saddle": "C–C 1.90 Å", "log10_prefactor": 13.0}, {"step": "C2H2* → CHC* + H*", "times": "2", "rev-vdW-DF2": [0.31, 1.13, 2.9, 4.8, 6.1], "r²SCAN+rVV10": [0.29, 1.13, 2.9, 4.8, 6.2], "optB88-vdW": [0.34, 1.17, 2.4, 4.4, 5.8], "RPBE": [0.39, 1.24, 1.7, 3.9, 5.3], "bonds_at_the_saddle": "C–H 1.77 Å", "log10_prefactor": 14.7}, {"step": "CHC* → C2* + H*", "times": "2", "rev-vdW-DF2": [0.51, 1.3, 1.0, 3.1, 4.7], "r²SCAN+rVV10": [0.42, 1.28, 1.2, 3.3, 4.8], "optB88-vdW": [0.53, 1.35, 0.4, 2.6, 4.2], "RPBE": [0.57, 1.35, 0.4, 2.7, 4.3], "bonds_at_the_saddle": "C–H 1.46 Å", "log10_prefactor": 14.5}, {"step": "CN* + H* → HCN*", "times": "2", "rev-vdW-DF2": [-0.07, 1.0, 3.3, 5.2, 6.5], "r²SCAN+rVV10": [0.06, 1.1, 2.3, 4.3, 5.7], "optB88-vdW": [-0.07, 1.02, 3.1, 5.0, 6.3], "RPBE": [-0.09, 1.0, 3.3, 5.2, 6.5], "bonds_at_the_saddle": "C–H 1.66 Å", "log10_prefactor": 13.9}, {"step": "HCN* → HCN(g)", "times": "2", "rev-vdW-DF2": [1.7, 1.7, -0.9, 2.2, 4.3], "r²SCAN+rVV10": [1.92, 1.92, -3.2, 0.3, 2.7], "optB88-vdW": [1.55, 1.55, 0.7, 3.5, 5.4], "RPBE": [0.83, 0.83, 8.3, 9.8, 10.8], "log10_prefactor": 17.1}, {"step": "C2* + CH* → CHCC*", "times": "2", "rev-vdW-DF2": [-0.22, 0.92, 3.3, 5.0, 6.2], "r²SCAN+rVV10": [-0.19, 1.01, 2.4, 4.3, 5.6], "optB88-vdW": [-0.23, 0.95, 3.0, 4.8, 6.0], "RPBE": [-0.25, 0.96, 2.9, 4.7, 5.9], "bonds_at_the_saddle": "C–C 1.94 Å", "log10_prefactor": 13.1}, {"step": "2 H* → H2*, with no saddle by assumption", "times": "13", "note": "Many starts of H2* fell apart as they relaxed on the learned potential PET-MAD, so the simulation lets it split and rejoin with no saddle, beside any path that has one. DFT didn't test that.", "reaction_energy_eV": {"rev-vdW-DF2": 0.82, "r²SCAN+rVV10": 0.85, "optB88-vdW": 0.79, "RPBE": 0.76}}, {"step": "H2* → H2(g)", "times": "13", "rev-vdW-DF2": [0.26, 0.26, 11.8, 12.2, 12.4], "r²SCAN+rVV10": [0.35, 0.35, 10.9, 11.4, 11.7], "optB88-vdW": [0.2, 0.2, 12.5, 12.7, 12.9], "RPBE": [0.0, 0.0, 13.0, 13.1, 13.1], "log10_prefactor": 14.4}, {"step": "Ni* → Ni(s)", "reaction_energy_eV": {"rev-vdW-DF2": -1.17, "r²SCAN+rVV10": -1.26, "optB88-vdW": -1.11, "RPBE": -1.05}}]}, {"dose": "HI", "sum": "2 CCHNCC* → 2 HCN(g) + 3 C2*", "steps": [{"step": "CCHNCC* → CCHNC* + C*", "times": "2", "rev-vdW-DF2": [0.31, 1.31, -0.9, 1.5, 3.2], "r²SCAN+rVV10": [0.44, 1.37, -1.5, 1.0, 2.7], "optB88-vdW": [0.34, 1.37, -1.6, 0.9, 2.7], "RPBE": [0.43, 1.43, -2.2, 0.4, 2.3], "bonds_at_the_saddle": "C–C 1.98 Å", "log10_prefactor": 13.0}, {"step": "CCHNC* → CHC* + CN*", "times": "2", "rev-vdW-DF2": [-0.03, 1.13, 2.2, 4.2, 5.7], "r²SCAN+rVV10": [-0.44, 0.94, 4.2, 5.9, 7.1], "optB88-vdW": [0.02, 1.1, 2.6, 4.5, 5.9], "RPBE": [0.2, 1.25, 0.9, 3.2, 4.8], "bonds_at_the_saddle": "C–N 2.03 Å", "log10_prefactor": 14.2}, {"step": "CHC* → C2* + H*", "times": "3", "values": "as above"}, {"step": "CN* + H* → HCN*", "times": "2", "values": "as above"}, {"step": "HCN* → HCN(g)", "times": "2", "values": "as above"}, {"step": "C* + H* → CH*", "rev-vdW-DF2": [-0.43, 0.87, 4.6, 6.2, 7.3], "r²SCAN+rVV10": [-0.42, 0.85, 4.8, 6.3, 7.5], "optB88-vdW": [-0.48, 0.88, 4.5, 6.1, 7.3], "RPBE": [-0.58, 0.85, 4.7, 6.3, 7.4], "bonds_at_the_saddle": "C–H 1.73 Å", "log10_prefactor": 13.8}, {"step": "CH* + C* → CHC*", "rev-vdW-DF2": [-0.44, 0.86, 4.0, 5.6, 6.8], "r²SCAN+rVV10": [-0.66, 0.85, 4.2, 5.8, 6.9], "optB88-vdW": [-0.42, 0.89, 3.8, 5.4, 6.6], "RPBE": [-0.5, 0.84, 4.2, 5.8, 6.9], "bonds_at_the_saddle": "C–C 1.96 Å", "log10_prefactor": 13.2}]}, {"dose": "H2", "sum": "2 CHCC* + 17 H2(g) + 3 C2* → 2 CH3CHCH2(g) + 6 CH4(g)", "steps": [{"step": "H2(g) → H2*", "times": "17", "rev-vdW-DF2": [-0.26, 0.0, 5.8, 5.7, 5.7], "r²SCAN+rVV10": [-0.35, 0.0, 5.8, 5.7, 5.7], "optB88-vdW": [-0.2, 0.0, 5.8, 5.7, 5.7], "RPBE": [0.0, 0.0, 4.2, 4.4, 4.5]}, {"step": "H2* → 2 H*, with no saddle by assumption", "times": "17", "note": "Many starts of H2* fell apart as they relaxed on the learned potential PET-MAD, so the simulation lets it split and rejoin with no saddle, beside any path that has one. DFT didn't test that.", "reaction_energy_eV": {"rev-vdW-DF2": -0.82, "r²SCAN+rVV10": -0.85, "optB88-vdW": -0.79, "RPBE": -0.76}}, {"step": "CHCC* + H* → CH2CC*", "times": "2", "rev-vdW-DF2": [-0.17, 0.77, 5.1, 6.6, 7.6], "r²SCAN+rVV10": [-0.24, 0.73, 5.5, 6.9, 7.8], "optB88-vdW": [-0.22, 0.79, 4.9, 6.4, 7.4], "RPBE": [-0.32, 0.75, 5.2, 6.7, 7.7], "bonds_at_the_saddle": "C–H 1.66 Å", "log10_prefactor": 13.3}, {"step": "CH2CC* + H* → CH3CC*", "times": "2", "rev-vdW-DF2": [-0.19, 0.59, 6.9, 8.1, 8.8], "r²SCAN+rVV10": [-0.13, 0.66, 6.2, 7.4, 8.3], "optB88-vdW": [-0.24, 0.63, 6.5, 7.7, 8.5], "RPBE": [-0.38, 0.58, 7.0, 8.1, 8.9], "bonds_at_the_saddle": "C–H 1.58 Å", "log10_prefactor": 13.2}, {"step": "CH3CC* + H* → CH3CCH*", "times": "2", "rev-vdW-DF2": [-0.26, 0.79, 5.3, 6.8, 7.9], "r²SCAN+rVV10": [-0.25, 0.81, 5.2, 6.7, 7.8], "optB88-vdW": [-0.28, 0.8, 5.2, 6.8, 7.8], "RPBE": [-0.31, 0.81, 5.2, 6.7, 7.8], "bonds_at_the_saddle": "C–H 1.75 Å", "log10_prefactor": 13.8}, {"step": "CH3CCH* + H* → CH3CHCH*", "times": "2", "rev-vdW-DF2": [0.64, 0.92, 2.7, 4.4, 5.6], "r²SCAN+rVV10": [0.6, 0.9, 2.8, 4.6, 5.8], "optB88-vdW": [0.54, 0.91, 2.7, 4.4, 5.7], "RPBE": [0.46, 0.86, 3.3, 4.9, 6.1], "bonds_at_the_saddle": "C–H 1.28 Å", "log10_prefactor": 12.5}, {"step": "CH3CHCH* + H* → CH3CHCH2*", "times": "2", "rev-vdW-DF2": [0.04, 0.6, 7.0, 8.1, 8.9], "r²SCAN+rVV10": [0.01, 0.6, 7.0, 8.1, 8.9], "optB88-vdW": [-0.01, 0.6, 6.9, 8.1, 8.9], "RPBE": [0.0, 0.61, 6.9, 8.0, 8.9], "bonds_at_the_saddle": "C–H 1.73 Å", "log10_prefactor": 13.4}, {"step": "CH3CHCH2* → CH3CHCH2(g)", "times": "2", "rev-vdW-DF2": [1.11, 1.11, 5.8, 7.8, 9.1], "r²SCAN+rVV10": [1.31, 1.31, 3.6, 6.0, 7.6], "optB88-vdW": [1.04, 1.04, 6.5, 8.4, 9.6], "RPBE": [0.05, 0.05, 13.0, 13.1, 13.1], "log10_prefactor": 17.5}, {"step": "C2* + H* → CHC*", "times": "3", "rev-vdW-DF2": [-0.51, 0.79, 5.5, 6.9, 7.9], "r²SCAN+rVV10": [-0.42, 0.86, 4.7, 6.3, 7.4], "optB88-vdW": [-0.53, 0.82, 5.1, 6.6, 7.6], "RPBE": [-0.57, 0.78, 5.6, 7.0, 7.9], "bonds_at_the_saddle": "C–H 1.46 Å", "log10_prefactor": 13.8}, {"step": "CHC* + H* → C2H2*", "times": "3", "rev-vdW-DF2": [-0.31, 0.82, 5.1, 6.6, 7.7], "r²SCAN+rVV10": [-0.29, 0.84, 4.9, 6.5, 7.6], "optB88-vdW": [-0.34, 0.83, 4.9, 6.5, 7.6], "RPBE": [-0.39, 0.85, 4.8, 6.3, 7.5], "bonds_at_the_saddle": "C–H 1.77 Å", "log10_prefactor": 13.8}, {"step": "C2H2* → 2 CH*", "times": "3", "rev-vdW-DF2": [0.32, 1.07, 2.0, 4.0, 5.3], "r²SCAN+rVV10": [0.52, 1.18, 0.8, 2.9, 4.4], "optB88-vdW": [0.28, 1.07, 2.0, 4.0, 5.3], "RPBE": [0.31, 1.09, 1.8, 3.8, 5.2], "bonds_at_the_saddle": "C–C 1.90 Å", "log10_prefactor": 13.3}, {"step": "CH* + H* → CH2*", "times": "6", "rev-vdW-DF2": [0.38, 0.66, 6.4, 7.7, 8.6], "r²SCAN+rVV10": [0.29, 0.65, 6.6, 7.9, 8.7], "optB88-vdW": [0.36, 0.67, 6.3, 7.6, 8.5], "RPBE": [0.33, 0.65, 6.6, 7.9, 8.7], "bonds_at_the_saddle": "C–H 1.67 Å", "log10_prefactor": 13.6}, {"step": "CH2* + H* → CH3*", "times": "6", "rev-vdW-DF2": [-0.02, 0.63, 6.8, 8.0, 8.9], "r²SCAN+rVV10": [-0.12, 0.62, 6.9, 8.1, 8.9], "optB88-vdW": [-0.07, 0.63, 6.8, 8.0, 8.9], "RPBE": [-0.12, 0.61, 7.0, 8.2, 9.0], "bonds_at_the_saddle": "C–H 1.74 Å", "log10_prefactor": 13.5}, {"step": "CH3* + H* → CH4*", "times": "6", "rev-vdW-DF2": [0.14, 0.92, 4.3, 6.1, 7.4], "r²SCAN+rVV10": [0.25, 1.09, 2.4, 4.6, 6.1], "optB88-vdW": [-0.02, 0.85, 5.0, 6.7, 7.9], "RPBE": [-0.42, 0.72, 6.4, 7.8, 8.9], "bonds_at_the_saddle": "C–H 1.56 Å", "log10_prefactor": 14.1}, {"step": "CH4* → CH4(g)", "times": "6", "rev-vdW-DF2": [0.13, 0.13, 11.5, 11.5, 11.5], "r²SCAN+rVV10": [0.16, 0.16, 11.1, 11.2, 11.3], "optB88-vdW": [0.17, 0.17, 11.0, 11.1, 11.2], "RPBE": [-0.08, 0.0, 13.0, 13.1, 13.0], "log10_prefactor": 12.7}]}]}, "competing_reactions": {"fastest_steps_of_each_reactant_and_ligand": {"Ni(iPr-dad)2*": [{"step": "Ni(iPr-dad)2* → Ni(CH3CH(CH3)NCHCHNC(CH3)CH3)(iPr-dad)* + H*", "values": "as above"}, {"step": "Ni(iPr-dad)2* → Ni(iPr-dad)* + iPr-dad*", "note": "Its top is the highest of several saddles.", "rev-vdW-DF2": [-0.73, 1.77, -3.8, -0.5, 1.8], "r²SCAN+rVV10": [-0.8, 1.74, -3.4, -0.2, 2.0], "optB88-vdW": [-0.66, 1.66, -2.6, 0.4, 2.6], "RPBE": [-1.09, 1.22, 2.1, 4.3, 5.9], "bonds_at_the_saddle": "Ni–N 2.81 Å", "log10_prefactor": 15.1}, {"step": "Ni(iPr-dad)2* → Ni(iPr-dad)2(g)", "rev-vdW-DF2": [2.99, 2.99, -9.9, -4.3, -0.5], "r²SCAN+rVV10": [3.67, 3.67, -17.2, -10.4, -5.6], "optB88-vdW": [3.04, 3.04, -10.5, -4.8, -0.8], "RPBE": [-1.14, 0.0, 13.0, 13.1, 13.1], "log10_prefactor": 21.9}], "HI*": [{"step": "HI* → H* + I*, with no saddle by assumption", "note": "Many starts of HI* fell apart as they relaxed on the learned potential PET-MAD, so the simulation lets it split and rejoin with no saddle, beside any path that has one. DFT didn't test that.", "reaction_energy_eV": {"rev-vdW-DF2": -1.99, "r²SCAN+rVV10": -2.26, "optB88-vdW": -1.96, "RPBE": -1.89}}, {"step": "HI* → HI(g)", "rev-vdW-DF2": [0.61, 0.61, 8.7, 9.7, 10.4], "r²SCAN+rVV10": [0.66, 0.66, 8.1, 9.2, 10.0], "optB88-vdW": [0.59, 0.59, 8.9, 9.8, 10.5], "RPBE": [-0.05, 0.0, 13.0, 13.1, 13.1], "log10_prefactor": 15.0}], "H2*": [{"step": "H2* → 2 H*", "rev-vdW-DF2": [-0.82, 0.07, 13.0, 13.1, 13.1], "r²SCAN+rVV10": [-0.85, 0.07, 13.0, 13.1, 13.1], "optB88-vdW": [-0.79, 0.1, 12.8, 12.9, 12.9], "RPBE": [-0.76, 0.09, 12.9, 13.0, 13.0], "bonds_at_the_saddle": "H–H 1.13 Å", "log10_prefactor": 13.7}, {"step": "H2* → H2(g)", "values": "as above"}], "iPr-dad*": [{"step": "iPr-dad* → 2 CH3CH(CH3)NCH*", "rev-vdW-DF2": [-0.11, 0.45, 8.7, 9.5, 10.1], "r²SCAN+rVV10": [0.08, 0.59, 7.3, 8.3, 9.1], "optB88-vdW": [-0.09, 0.51, 8.2, 9.1, 9.7], "RPBE": [-0.33, 0.44, 8.9, 9.6, 10.2], "bonds_at_the_saddle": "C–C 1.88 Å", "log10_prefactor": 13.5}, {"step": "iPr-dad* → CH3CH(CH3)NCHCHNC(CH3)CH3* + H*", "rev-vdW-DF2": [-0.17, 0.73, 6.7, 7.8, 8.5], "r²SCAN+rVV10": [-0.09, 0.8, 5.9, 7.2, 8.0], "optB88-vdW": [-0.14, 0.82, 5.7, 7.0, 7.8], "RPBE": [-0.19, 0.98, 4.0, 5.6, 6.7], "bonds_at_the_saddle": "C–H 1.54 Å", "log10_prefactor": 14.2}, {"step": "iPr-dad* → iPr-dad(g)", "rev-vdW-DF2": [2.66, 2.66, -8.1, -3.2, 0.2], "r²SCAN+rVV10": [3.2, 3.2, -13.8, -8.0, -3.9], "optB88-vdW": [2.65, 2.65, -7.9, -3.1, 0.3], "RPBE": [0.09, 0.09, 13.0, 13.1, 13.1], "log10_prefactor": 20.2}]}, "the_precursor_alone": {"about": "One dose and purge of the precursor on the clean face at 400 °C, in rev-vdW-DF2's simulation.", "gases_given_off_less_taken_up_per_nm2": {"H2(g)": 15, "HCN(g)": 1.8, "Ni(iPr-dad)2(g)": -1.1}, "left_on_each_nm2": {"CCHNCC*": 2.8, "CHCC*": 1.6, "C2*": 0.31}, "one_of_its_routes": "Ni(iPr-dad)2(g) → Ni(s) + 2 CCHNCC* + 2 HCN(g) + 2 CHCC* + 13 H2(g)", "steps": [{"step": "Ni(iPr-dad)2(g) → Ni(iPr-dad)2*", "values": "as above"}, {"step": "Ni(iPr-dad)2* → Ni(CH3CH(CH3)NCHCHNC(CH3)CH3)(iPr-dad)* + H*", "values": "as above"}, {"step": "Ni(CH3CH(CH3)NCHCHNC(CH3)CH3)(iPr-dad)* → Ni(iPr-dad)* + CH3CH(CH3)NCHCHNC(CH3)CH3*", "values": "as above"}, {"step": "Ni(iPr-dad)* → Ni(CH3CH(CH3)NCHCHNC(CH3)CH3)* + H*", "values": "as above"}, {"step": "Ni(CH3CH(CH3)NCHCHNC(CH3)CH3)* → Ni* + CH3CH(CH3)NCHCHNC(CH3)CH3*", "values": "as above"}, {"step": "CH3CH(CH3)NCHCHNC(CH3)CH3* → CH3CH(CH3)NCHCNC(CH3)CH3* + H*", "times": "2", "values": "as above"}, {"step": "CH3CH(CH3)NCHCNC(CH3)CH3* → CH3CH(CH3)NCHCNC(CH2)CH3* + H*", "times": "2", "values": "as above"}, {"step": "CH3CH(CH3)NCHCNC(CH2)CH3* → CH3CH(CH3)NCHCNC(CH2)CH2* + H*", "times": "2", "values": "as above"}, {"step": "CH3CH(CH3)NCHCNC(CH2)CH2* → CH3CH(CH2)NCHCNC(CH2)CH2* + H*", "times": "2", "values": "as above"}, {"step": "CH3CH(CH2)NCHCNC(CH2)CH2* → CH3CH(CH)NCHCNC(CH2)CH2* + H*", "times": "2", "values": "as above"}, {"step": "CH3CH(CH)NCHCNC(CH2)CH2* → CH3CH(C)NCHCNC(CH2)CH2* + H*", "times": "2", "values": "as above"}, {"step": "CH3CH(C)NCHCNC(CH2)CH2* → CH3CH(C)NCHCNC(CH)CH2* + H*", "times": "2", "values": "as above"}, {"step": "CH3CH(C)NCHCNC(CH)CH2* → CH3CH(C)NCHCNCCH2* + CH*", "times": "2", "values": "as above"}, {"step": "CH3CH(C)NCHCNCCH2* → CH3CH(C)NCHCNCCH* + H*", "times": "2", "values": "as above"}, {"step": "CH3CH(C)NCHCNCCH* → CH3CH(C)NCHCNC* + CH*", "times": "2", "values": "as above"}, {"step": "CH3CH(C)NCHCNC* → CH3CH(C)NCHC* + CN*", "times": "2", "values": "as above"}, {"step": "CH3CH(C)NCHC* → CH3C(C)NCHC* + H*", "times": "2", "values": "as above"}, {"step": "CH3C(C)NCHC* → CH2C(C)NCHC* + H*", "times": "2", "values": "as above"}, {"step": "CH2C(C)NCHC* → CHC(C)NCHC* + H*", "times": "2", "values": "as above"}, {"step": "CHC(C)NCHC* → CCHNCC* + CH*", "times": "2", "values": "as above"}, {"step": "2 CH* → C2H2*", "times": "2", "values": "as above"}, {"step": "C2H2* → CHC* + H*", "times": "2", "values": "as above"}, {"step": "CHC* → C2* + H*", "times": "2", "values": "as above"}, {"step": "CN* + H* → HCN*", "times": "2", "values": "as above"}, {"step": "HCN* → HCN(g)", "times": "2", "values": "as above"}, {"step": "C2* + CH* → CHCC*", "times": "2", "values": "as above"}, {"step": "2 H* → H2*, with no saddle by assumption", "times": "13", "values": "as above"}, {"step": "H2* → H2(g)", "times": "13", "values": "as above"}, {"step": "Ni* → Ni(s)", "values": "as above"}]}, "by_thermodynamics": {"about": "Each reactant's most favourable overall reaction by itself or with the film, whatever its rate, among the calculated solids and this network's gases, by rev-vdW-DF2's free energy at 300 °C.", "Ni(iPr-dad)2": {"reaction": "Ni(iPr-dad)2(g) → Ni(s) + 8 C(s) + 2 N2(g) + 8 CH4(g)", "electronic energy, and free energy at 200, 300 and 400 °C with each gas at 1 bar, in eV": {"rev-vdW-DF2": [-4.5, -11.27, -12.51, -13.73], "r²SCAN+rVV10": [-4.63, -11.39, -12.64, -13.86], "optB88-vdW": [-4.61, -11.37, -12.62, -13.84], "RPBE": [-6.03, -12.8, -14.04, -15.27]}, "agreement": "The functionals agree on the sign at 300 °C, where they differ by up to 1.53 eV, or 12% of its mean size."}, "HI": {"reaction": "1/2 Ni(s) + HI(g) → 1/2 NiI2(s) + 1/2 H2(g)", "electronic energy, and free energy at 200, 300 and 400 °C with each gas at 1 bar, in eV": {"rev-vdW-DF2": [-0.57, -0.11, -0.03, 0.06], "r²SCAN+rVV10": [-0.88, -0.43, -0.34, -0.26], "optB88-vdW": [-0.7, -0.25, -0.16, -0.08], "RPBE": [-0.14, 0.31, 0.4, 0.48]}, "agreement": "The functionals disagree on the sign at 300 °C, where they differ by up to 0.74 eV, or 318% of its mean size."}, "H2": "none"}, "decomposition_in_the_gas": {"method": "Single points in Gaussian bases in our DFT code, on PBE0-D3(BJ) structures, for the single steps that a search with the learned potential OrbMol-v2 found likeliest. Saddles have transition-state theory's rates, and bonds that break without one a ceiling, from rejoining at every collision. The rates are for 10 Pa of the vapour in 100 Pa of N2, and are forward ones alone, so less is lost where the products rejoin. Surfaces, chains and routes of several steps aren't counted, and can be far faster. Against 5 measured rates of silanes' and aluminium alkyls' eliminations at high pressure, the rates were off by a mean factor of 18.1 in ωB97M-V, 19.8 in PBE0-D3(BJ) and 86.0 in r²SCAN-D4. As free-energy barriers, in ωB97M-V, 8 differences between them of over 0.2 eV (0.68 on average) were 29% off, and 100% had the right sign. So ωB97M-V missed our pass mark (tenfold, with differences under 50% off and 85% right in sign). No transition metal's rate was checked, nor the slowing at low pressure. These rates aren't in the simulation.", "Ni(iPr-dad)2": {"fastest_at_400_°C": "Ni(iPr-dad)2 → Ni(iPr-dad) + iPr-dad", "doubts": ["Some of these results are doubtful; see the notes after them."], "log10 of a ceiling on the calculated channels' forward rate per second at 200, 300 and 400 °C": {"ωB97M-V": [-4.8, -0.2, 3.0], "PBE0-D3(BJ)": [-4.6, -0.4, 2.6], "r²SCAN-D4": [-3.1, 0.8, 3.5], "ωB97M(2)": [-3.0, 1.3, 4.3]}, "notes_on_the_results": {"doubts": ["The fastest channel, Ni(iPr-dad)2 → Ni(iPr-dad) + iPr-dad, needs a change of spin, so its real rate may be lower by many powers of ten."]}}, "HI": {"fastest_at_400_°C": "HI → H + I", "log10 of a ceiling on the calculated channels' forward rate per second at 200, 300 and 400 °C": {"ωB97M-V": [-24.1, -18.8, -15.0], "PBE0-D3(BJ)": [-24.3, -18.9, -15.1], "r²SCAN-D4": [-24.6, -19.2, -15.3], "ωB97M(2)": [-24.9, -19.4, -15.6], "CCSD(T)": [-25.1, -19.6, -15.7]}}, "H2": {"fastest_at_400_°C": "H2 → 2 H", "log10 of a ceiling on the calculated channels' forward rate per second at 200, 300 and 400 °C": {"ωB97M-V": [-39.8, -31.6, -25.8], "PBE0-D3(BJ)": [-38.0, -30.1, -24.5], "r²SCAN-D4": [-39.4, -31.3, -25.6], "ωB97M(2)": [-39.8, -31.6, -25.8], "CCSD(T)": [-40.2, -31.9, -26.1]}}}}, "simulated_growth": {"about": "Simulated every 25 °C. Growth is the metal's atoms a nm² in the last cycle, and counts from 0.15. It's unlimited, as in chemical vapour deposition, if it's over 30 or if a dose of the precursor by itself still deposits over a quarter as much after 200 to 1,900 s of it, on the shared steps, which lack any traps or routes that this cycle's add. That deposit may then still be changing, by tenfold or more. What one reactant deposits otherwise is named at about that share, and etching is a net loss of the metal. Such rates assume an endless supply of gas. Self-limited growth needn't be saturated, since the cycle may clear the residues that stop a reactant by itself. A window is where growth is self-limited, the metal's share of the deposit is within 9 at.% of the film's, the precursor doesn't go on depositing with its residues, and no foreign solid is named. One is named only if it's favoured at the end of every dose (in unlimited growth, of the precursor's), among the elements and the incomplete set of compounds, nearly all binary, that were calculated. The face also has to hold over one atom a nm² of each of its foreign elements, even if only in whole ligands, so a solid may be favoured within a window too. Of several, the one that gains most for each of its atoms is named, though another may be more stable. All four functionals put every checked deposition from a halide, a carbonyl or RuO4 too far uphill, by about half of its enthalpy's mean size, so a lack of growth, or etching, may be false even where they agree.", "doubt": "The precursor's carbon has no sink in the model's main runs, so any that stays shuts the face, and limits the growth by assumption. A lack of deposition by the precursor alone, or a window's upper end, is therefore no sign that it's stable. In the other limit, if its carbon can also become graphite with no barrier, which may be too easy, the precursor alone first goes on depositing at 200 °C in rev-vdW-DF2. Only bare C atoms and chains become graphite, so any other fragments can jam the face, and delay that by over 100 K. Whether rev-vdW-DF2 has a window rests on which adsorbates are assumed to crowd each other.", "rev-vdW-DF2": {"outcomes": {"50 to 175 °C": "no growth of Ni, with solid C favoured", "200 to 225 °C": "self-limited growth, with solid C favoured", "250 to 350 °C": "self-limited growth", "375 to 650 °C": "etching"}, "°C": [100, 150, 200, 250, 300, 350, 400], "Ni in a cycle": [0, 0.0066, 0.18, 1.0, 1.0, 0.51, -1.5], "Ni from the precursor alone, with no sink for its carbon": [0.0089, 0, 0, 0, 0, 0, 0], "Ni from the precursor alone, if its residues can form solids, and its carbon graphite, with no barrier": [0.0089, 0, 0.21, 1.9, 13, 130, 950], "C left in broken ligands by its first dose": [8.4, 13, 18, 17, 17, 17, 16], "at_175_°C_where_the_cycles_give_no_growth": {"left_on_each_nm2": {"I*": 4.8, "CCHNCC*": 2.3, "CH3C(C)NCHC*": 1.0, "N*": 0.67}, "most_limiting_step": "CCHNCC* → CCHNC* + C*, in the dose and purge of H2. Its barrier on the bare face is 1.31 eV. Made ten times faster both ways, it raises the growth a few cycles later from 0.067 to 0.12, the most of 40 tried that pile up no residue. Over the last 20 of 200 more cycles the mean growth is 0.12 with that haste, and 0.067 without."}}, "r²SCAN+rVV10": {"outcomes": {"50 °C": "no growth of Ni, with solid NiI2 favoured", "75 °C": "no growth of Ni", "100 to 200 °C": "no growth of Ni, with solid C favoured", "225 to 250 °C": "self-limited growth, with solid C favoured", "275 to 375 °C": "self-limited growth", "400 to 650 °C": "etching"}, "°C": [100, 150, 200, 250, 300, 350, 400], "Ni in a cycle": [0, 0, 0.12, 1.1, 1.3, 1.1, -2.1], "Ni from the precursor alone, with no sink for its carbon": [0, 0.013, 0, 0, 0, 0, 0], "Ni from the precursor alone, if its residues can form solids, and its carbon graphite, with no barrier": [0, 0.02, 0.08, 1.8, 4.5, 33, 230], "C left in broken ligands by its first dose": [8.3, 8.6, 14, 18, 18, 17, 16], "at_200_°C_where_the_cycles_give_no_growth": {"left_on_each_nm2": {"I*": 5.2, "CH3C(C)NCHC*": 2.1, "NH*": 0.87, "CCHNCC*": 0.76}, "most_limiting_step": "CH3C(C)NCHC* → CH2C(C)NCHC* + H*, in the dose and purge of H2. Its barrier on the bare face is 1.39 eV. Made ten times faster both ways, it raises the growth a few cycles later from 0.12 to 0.25, the most of 44 tried that pile up no residue. Over the last 20 of 200 more cycles the mean growth is 0.25 with that haste, and 0.12 without."}}, "optB88-vdW": {"outcomes": {"50 to 175 °C": "no growth of Ni, with solid C favoured", "200 to 250 °C": "self-limited growth, with solid C favoured", "275 to 300 °C": "self-limited growth", "325 to 650 °C": "etching"}, "°C": [100, 150, 200, 250, 300, 350, 400], "Ni in a cycle": [0, 0, 0.15, 0.93, 0.49, -2.4, -12], "Ni from the precursor alone, with no sink for its carbon": [0, 0, 0, 0, 0, 0, 0], "Ni from the precursor alone, if its residues can form solids, and its carbon graphite, with no barrier": [0, 0, 0.044, 1.1, 4.4, 41, 320], "C left in broken ligands by its first dose": [9.2, 18, 18, 18, 18, 17, 17], "at_175_°C_where_the_cycles_give_no_growth": {"left_on_each_nm2": {"I*": 4.8, "CH3C(C)NCHC*": 2.3, "CCHNCC*": 1.7, "N*": 0.067}, "most_limiting_step": "CH3C(C)NCHC* → CH2C(C)NCHC* + H*, in the dose and purge of Ni(iPr-dad)2. Its barrier on the bare face is 1.37 eV. Made ten times faster both ways, it raises the growth a few cycles later from 0.016 to 0.065, the most of 46 tried that pile up no residue. Over the last 20 of 200 more cycles the mean growth is 0.036 with that haste, and 0.016 without."}}, "RPBE": {"outcomes": {"50 to 150 °C": "no growth of Ni", "175 to 650 °C": "etching"}, "°C": [100, 150, 200, 250, 300, 350, 400], "Ni in a cycle": [0, -0.036, -2.1, -47, -350, -1000, -2100], "Ni from the precursor alone, with no sink for its carbon": [0, 0, 0, 0, 0, 0, 0], "Ni from the precursor alone, if its residues can form solids, and its carbon graphite, with no barrier": [0, 0, 0, 0, 0, 0, 0], "C left in broken ligands by its first dose": [0, 0, 0, 0, 0, 0, 0], "at_150_°C_where_the_cycles_give_no_growth": {"left_on_each_nm2": {"I*": 4.7}}}, "rev-vdW-DF2, if every adsorbate crowds every other": {"50 to 100 °C": "no growth of Ni", "125 to 225 °C": "no growth of Ni, with solid C favoured", "250 to 300 °C": "no growth of Ni", "325 to 650 °C": "etching"}, "rev-vdW-DF2, if a metal atom can join or leave the film with one halogen, as at a kink": {"50 to 175 °C": "no growth of Ni, with solid C favoured", "200 to 225 °C": "self-limited growth, with solid C favoured", "250 to 350 °C": "self-limited growth", "375 to 650 °C": "etching"}}, "one_simulated_cycle": {"about": "Cycle 3 of rev-vdW-DF2's simulation at 300 °C, on each nm². Only the largest amounts are given.", "doses": [{"dose": "Ni(iPr-dad)2", "gases_given_off_less_taken_up": {"H2(g)": 15, "Ni(iPr-dad)2(g)": -1.1, "HCN(g)": 0.84, "C2H2(g)": 0.22, "CH3CCH(g)": 0.011}, "left_after_its_purge": {"I*": 4.7, "CCHNCC*": 2.9, "CHCC*": 0.96, "CCHNC*": 0.83}}, {"dose": "HI", "gases_given_off_less_taken_up": {"HI(g)": -83000, "I2(g)": 42000, "H2(g)": 42000, "HCN(g)": 3.7, "I(g)": 0.72, "C2H4(g)": 0.19, "NiI2(g)": 0.11}, "left_after_its_purge": {"I*": 4.8, "CHCC*": 3.0, "C2*": 1.5, "CHC*": 0.37}}, {"dose": "H2", "gases_given_off_less_taken_up": {"H2(g)": -17, "CH4(g)": 5.5, "CH3CHCH2(g)": 1.6, "C2H4(g)": 1.3, "HI(g)": 0.071}, "left_after_its_purge": {"I*": 4.7}}]}, "simulated_window_up_to_400_°C": {"rev-vdW-DF2": "250 to 350 °C", "r²SCAN+rVV10": "275 to 375 °C", "optB88-vdW": "275 to 300 °C", "RPBE": "none", "agreement": "The functionals disagree on whether there is one.", "rev-vdW-DF2, if every adsorbate crowds every other": "none", "rev-vdW-DF2, if the steps whose tops weren't found have no barrier": "250 to 350 °C", "rev-vdW-DF2, if a metal atom can join or leave the film with one halogen, as at a kink": "250 to 350 °C", "what the precursor's own deposition leaves of each window if its carbon can also become graphite with no barrier": {"rev-vdW-DF2": "none", "r²SCAN+rVV10": "none", "optB88-vdW": "none"}, "caveat": "Within rev-vdW-DF2's window, a long dose of the precursor by itself favours solid C. It might go on decomposing on that solid, which the model can't show, so a real window may end far lower.", "solids_within_a_cycle": "At 300 °C rev-vdW-DF2 favours solid C after Ni(iPr-dad)2, by 1.03 eV an atom; and C after HI, by 0.75 eV an atom. The model keeps such atoms on top, for another dose to remove, so a real film may be less pure, or that solid.", "self-limited growth, without the window's other conditions": {"rev-vdW-DF2": "200 to 350 °C", "r²SCAN+rVV10": "225 to 375 °C", "optB88-vdW": "200 to 300 °C", "RPBE": "none"}}}